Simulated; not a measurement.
{"formula": "Po", "space_group": "Pm-3m", "property": "surface energy and work function", "of": {"face": "(1 1 0)", "termination": "Po, with Po at 2.34 Å beneath it as cut"}, "method": {"name": "r²SCAN+rVV10 on a slab", "program": "dft", "known_error": "In our r²SCAN tests, work functions were 0.2 eV too low on average and up to 0.7 (37 faces of 16 crystals), and five elements' mean surface energies within 21% of measurement; compounds' are untested."}, "notes": ["The surface stress is rough: in our test on one face of a metal, it went from 0.8 to 1.9 N/m with the mesh and the thickness.", "The cut breaks 12.9 Po–Po (3.32 Å) bonds per nm², for the two new faces together.", "The values leave out spin–orbit coupling.", "The remaining notes are on the crystal's structure and ground state.", "A real form can lie above another if it is made at high pressure or temperature. DFT can also misrank two forms, as r²SCAN puts rutile above anatase, and hcp Co above bcc."], "structure": {"cell": {"a": 3.316}, "sites": [["Po", "1a", 0, 0, 0]], "relaxed_in": "r²SCAN+rVV10", "starting_structure": "a measured one from the Crystallography Open Database", "slab": {"atoms": 7, "thickness_A": 16.4, "surface_cell": {"a": 3.32, "b": 4.69, "gamma": 90.0}}}, "values": {"surface_energy_J_per_m2": 0.42, "work_function_eV": 4.58, "tensile_surface_stress_averaged_over_directions_N_per_m": 0.6, "outer_atoms_move_out_from_slab_middle_A": {"Po": -0.15}}, "ground_state": {"method": "r²SCAN+rVV10", "program": "dft", "energy_above_hull_meV_per_atom": 24, "magnetic_order": "none"}, "notes_on_the_results": {"notes": ["The slab is bare and stoichiometric. A learned potential (PET-MAD) chose its cut and starting positions, from which r²SCAN+rVV10 relaxed it, with its middle held. A reconstruction may have been missed, and no other thickness was tried.", "Another cut of this face gives 0.41 J/m².", "The remaining notes are on the crystal's structure and ground state.", "The crystal lies 24 meV per atom above another structure of this formula, one built by analogy with a form of Te, in space group P3_221."]}, "run_times": {"this_property": ["The learned potential PET-MAD, screening and relaxations of candidate slabs, 3 runs (at most 112 atoms): from 22 s (1 face) to 56 s (7 faces) on 16 vCPUs (AMD EPYC), summing to 1.7 min.", "r²SCAN+rVV10 relaxation in a fixed cell (5 atoms, 121 k-points, cell with vacuum, 3 steps): 88 s on 4 vCPUs (Intel Xeon Platinum 8259CL).", "r²SCAN+rVV10 relaxation in a fixed cell, 4 runs (cell with vacuum): from 51 s (7 atoms, 88 k-points, 4 steps) to 8.2 min (20 atoms, 33 k-points, 5 steps) on 16 vCPUs (Intel Xeon), summing to 19 min.", "r²SCAN+rVV10 single point, 5 runs: from 7 s (5 atoms, 289 k-points, cell with vacuum) to 2.3 min (20 atoms, 68 k-points, cell with vacuum) on 16 vCPUs (Intel Xeon), summing to 5.5 min.", "r²SCAN+rVV10 single point, 5 runs: from 4 s (1 atom, 5,780 k-points) to 83 s (7 atoms, 204 k-points, cell with vacuum) on 4 vCPUs, summing to 3.2 min.", "Together these used 7.2 vCPU-hours.", "These runs were for 5 cuts of its faces together."]}}